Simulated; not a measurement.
{"formula": "Cs2MnV2O6Br2", "space_group": "Cmm2", "property": "effective masses", "method": {"name": "r²SCAN+U without spin–orbit coupling or phonons, as the bare bands' conductivity masses, averaged over each edge's carriers at 300 K", "program": "The DFT code and BoltzTraP2 26.3.1"}, "notes": ["A carrier's mass is the harmonic mean over directions.", "The distance to the next band is the least at one k-point, among the states within 0.1 eV of the edge.", "The masses are averaged over magnetic domains.", "The moments are held in their order, which a real crystal may have lost at 300 K. Another order, even of nearly the same energy, can halve or double a heavy mass.", "Values are capped at 50 mₑ. A heavier mass is only rough, and the interpolation's noise can make it far too light.", "These masses can depend strongly on the U, and with the same U two codes differed by a quarter in one of our tests. Real carriers in such a crystal may hop as small polarons, which are left out.", "The remaining notes are on the crystal's structure and ground state.", "In our tests on oxides of divalent Mn or Ni, the gap in r²SCAN with a U was mostly too narrow, by up to 1.8 eV.", "r²SCAN+U can choose the wrong magnetic order, or give one to a crystal that really has none."], "caution": "Some of these results are doubtful; see the notes after them.", "structure": {"cell": {"a": 5.671, "b": 17.862, "c": 5.724}, "sites": [["Cs", "4e", 0, 0.3656, 0], ["Mn", "2a", 0, 0, 0.467], ["V", "4e", 0, 0.1999, 0.4943], ["O", "4c", 0.25, 0.25, 0.3833], ["O", "4e", 0, 0.1117, 0.3972], ["O", "4e", 0, 0.2018, 0.7769], ["Br", "2a", 0, 0, 0.9275], ["Br", "2b", 0, 0.5, 0.4745]], "relaxed_in": "r²SCAN+U (U = 1.7 eV on Mn and 1 eV on V)", "starting_structure": "a calculated one from the Materials Project"}, "values": {"electron_mass_mₑ": 20, "electron_masses_by_direction_mₑ": {"along a": 10, "along b": 26, "along c": "over 50"}, "electron_density_of_states_mass_mₑ": 15, "effective_density_of_conduction_states_at_300_K_per_cm3": 1.5e+21, "distance_to_the_next_conduction_band_of_its_spin_eV": 0.01, "hole_mass_mₑ": 12, "hole_masses_by_direction_mₑ": {"along c": 7.9, "along a": 8.4, "along b": "over 50"}, "hole_density_of_states_mass_mₑ": 12, "effective_density_of_valence_states_at_300_K_per_cm3": 1e+21, "distance_to_the_next_valence_band_of_its_spin_eV": 0.2}, "ground_state": {"method": "r²SCAN+U", "program": "dft", "energy_above_hull_meV_per_atom": 11, "magnetic_order": "antiferromagnetic"}, "notes_on_the_results": {"notes": ["Electrons: 10.4 mₑ along a, 26.2 along b and 62 along c, with a harmonic mean of 20.0. Their density-of-states mass, with all bands and valleys, is 15.4 mₑ. At the edge's own wavevector, the next band of its spin lies 0.12 eV higher. Among the states within 0.1 eV of the edge, that vertical distance falls to about 0.01 eV.", "Holes: 7.89 mₑ along c, 8.38 along a and 130 along b, with a harmonic mean of 11.8. Their density-of-states mass, with all bands and valleys, is 11.9 mₑ. At the edge's own wavevector, the next band of its spin lies 0.67 eV lower. Among the states within 0.1 eV of the edge, that vertical distance falls to about 0.20 eV.", "The magnetic cell is twice as large as the crystal's primitive cell. That folds the bands, so the next band can be the same one, brought from another wavevector."], "on_the_method": {"known_error": "We have no test on magnets or on bands as narrow as its electrons' and holes', whose masses depend strongly on the functional and the U, and whose real carriers often hop as small polarons."}}, "run_times": {"this_property": ["r²SCAN+U single point with band energies, 5 runs (26 atoms, 96 k-points, spin-polarised): from 57 s (bands at 33 k-points) to 5.8 min (bands at 320 k-points) on 16 vCPUs (AMD EPYC), summing to 19 min.", "BoltzTraP2, band interpolation and Boltzmann transport (26 atoms, 14 bands, 484 irreducible k-points): 5 s on 4 vCPUs (Intel Xeon).", "Together these used 5.0 vCPU-hours."]}}